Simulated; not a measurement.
{"material": "amorphous SiO₂/largely crystalline HfO₂ with an oxide layer of 50% Ce and 50% Ge", "family": "dipole layers between amorphous silica and largely crystalline hafnia", "design": {"dopant": "Ge", "codopant": "Ce", "share": 50}, "added_cations_1e14_per_cm2": {"Ce": 3.63, "Ge": 3.63}, "method": "Learned potentials made this structure. NEP89 quenched the two films, and PET-MAD relaxed them, and then, with every mass set to 25 u, melted the middle of the stack at 5000 K, held it at 3200 K for 4.5 ps, cooled it to 1400 K in 9 ps and then to 100 K, and relaxed it. r²SCAN at 500 eV (PAW, Γ point, dipole correction) then relaxed it for up to 12 steps, towards 0.12 eV/Å. Atoms tagged 0 stayed where the potentials put them, and those tagged 2 moved as one body. The undoped stacks' and crystalline oxides' values were calculated beforehand in the DFT code, with the same PAW files. A threshold shift is the vacuum step of a blank, which is the same stack with a layer of HfO₂, less this stack's.", "check_against_measurements": "This method missed its check: for six elements, differences between mean shifts were 0.32 V off, where 0.25 was allowed and predicting no change gives 0.44. That supports a large change's direction, and not its size. The other quantities are unchecked. No measured shift was compared for Ce. No measured shift was compared for Ge.", "limits": "There is no silicon channel, gate metal or fixed charge, and the layer was put at the interface by hand. The potentials have no explicit long-range electrostatics. PET-MAD's energies favour large dipoles more than r²SCAN's do, so it probably exaggerates differences between layers. The slab's free faces can set its gap. The melt's height is fixed by an assumed volume for each oxide, which the added thickness mostly repeats.", "note": "This is one small glass. Its step scatters from glass to glass by 0.6 to 1.2 V, depending on the layer, so only the mean of many is a prediction. A state's shares are as the DFT code divides it among the atoms, and another division would give other shares.", "zero_of_the_shifts": "The blank only adds HfO₂ to HfO₂, which should shift nothing, yet its vacuum step lies 0.26 ± 0.05 V from that of the stack with no layer, for an unknown cause. So the zero of these shifts is unsure by about that much, and those from the blank were mostly more negative than the measured ones.", "threshold_shift_of_all_cells_V": {"mean": -0.392, "standard_error": 0.061, "cells": 122, "mean_from_the_stack_with_no_layer": -0.126}, "r2SCAN": {"vacuum_step_hafnia_less_silica_eV": -1.341, "slab_gap_eV": 1.255, "highest_filled_state_shares": {"O": 0.92, "Si": 0.0, "Hf": 0.03, "Ce": 0.05, "Ge": 0.0}, "lowest_empty_state_shares": {"O": 0.04, "Si": 0.0, "Hf": 0.0, "Ce": 0.96, "Ge": 0.0}, "threshold_shift_V": 0.05, "largest_force_left_eV_per_angstrom": 0.082, "dopants": {"Ce": {"effective_coordination_number": 4.05, "oxygen_bond_angstrom": 2.16, "share_of_its_oxygens_on_Si": 0.44, "share_of_its_oxygens_on_Hf": 0.44}, "Ge": {"effective_coordination_number": 3.97, "oxygen_bond_angstrom": 1.751, "share_of_its_oxygens_on_Si": 0.14, "share_of_its_oxygens_on_Hf": 0.5}}, "Si_O_Si_bridges": 42, "oxygens_on_one_Si": 12, "O_O_bonds": 0}, "structure_from_the_learned_potentials": {"cell_angstrom": [10.5, 10.5, 30.0], "elements": "O Si O Si O O O Si Si Si Si O O O O O O O Si O O O O O O O O Si Si O O O Si Si Si Si O O O O O Si O Si Si O O Si O O O Si Si Si O O Si O O O O O O O O O O Si Si O O Si O O O Hf Hf O O O O Hf Hf O O Hf O O O Hf Hf O Hf O O O O O O Hf Hf Hf O Hf Hf O O O O O O O O O Hf Hf Hf O O O O Hf Hf O O O Hf O O Hf O Hf Hf O Hf O O O O Hf O O O O O Ce O Ge Ce O O Ge O O Ce Ge O Ge O O Ce O O O O O O O", "tags": "000111001000100001110011001000101100001100001110000111111100111110111110122111221122221221111121112222111211111111122221222222111121212122122222111111111111111111111111", "positions_angstrom": [[5.39, 8.342, 6.126], [2.246, 3.444, 6.21], [2.34, 6.485, 8.194], [2.182, 8.812, 12.109], [9.116, 5.107, 10.956], [6.184, 9.99, 12.843], [1.194, 2.421, 5.492], [0.856, 8.887, 6.709], [8.939, 3.956, 9.794], [4.861, 2.137, 6.825], [2.404, 6.354, 6.565], [0.125, 1.775, 7.818], [9.478, 8.794, 10.671], [1.341, 10.381, 6.271], [5.27, 7.155, 8.442], [6.27, 3.005, 6.837], [5.158, 4.375, 8.685], [2.935, 3.608, 10.167], [2.307, 3.892, 11.682], [5.345, 7.474, 13.243], [3.773, 2.955, 5.918], [7.704, 4.504, 8.72], [2.234, 7.283, 16.563], [5.278, 2.948, 10.843], [3.962, 6.274, 6.196], [1.108, 8.76, 8.306], [2.223, 8.039, 10.626], [6.443, 4.4, 7.689], [5.823, 9.786, 6.74], [7.312, 9.922, 6.151], [7.706, 10.49, 10.783], [1.628, 7.661, 5.97], [6.551, 6.363, 13.208], [8.926, 3.149, 17.73], [0.986, 2.712, 8.798], [5.941, 8.342, 9.297], [6.418, 5.698, 6.697], [5.719, 9.681, 8.368], [5.641, 2.688, 13.435], [3.631, 4.178, 12.576], [4.353, 1.982, 8.376], [0.433, 1.247, 6.314], [5.031, 0.62, 6.266], [8.786, 10.09, 6.704], [9.043, 8.043, 12.103], [5.42, 8.441, 10.787], [1.997, 7.818, 13.435], [1.553, 7.498, 9.208], [9.752, 8.802, 6.441], [9.444, 0.815, 5.852], [1.853, 4.984, 5.875], [5.152, 3.705, 12.284], [0.029, 5.912, 11.117], [5.152, 8.827, 12.341], [8.771, 9.373, 13.04], [1.378, 5.203, 11.623], [7.654, 10.483, 12.424], [8.818, 2.496, 10.445], [0.121, 3.906, 9.445], [8.699, 10.322, 8.319], [7.538, 8.165, 9.286], [7.695, 7.166, 12.345], [8.975, 1.557, 17.464], [0.278, 6.637, 9.694], [1.321, 1.562, 9.901], [2.088, 3.343, 7.809], [10.248, 7.017, 12.3], [8.389, 9.485, 9.676], [4.384, 3.2, 9.497], [8.373, 1.315, 13.009], [7.641, 3.882, 16.961], [5.295, 6.881, 6.84], [3.836, 8.988, 18.144], [7.813, 0.601, 24.503], [7.485, 9.351, 22.69], [7.138, 0.284, 17.431], [4.493, 5.986, 20.307], [3.557, 7.835, 20.325], [10.254, 0.606, 24.453], [4.956, 9.357, 22.494], [1.093, 9.694, 18.564], [2.283, 7.706, 18.604], [1.122, 4.1, 22.979], [2.562, 4.099, 24.505], [5.003, 7.605, 24.452], [8.958, 5.851, 24.079], [6.307, 3.663, 20.786], [7.813, 4.1, 24.508], [2.235, 2.35, 22.691], [7.495, 2.072, 20.319], [4.512, 2.604, 20.275], [6.537, 1.759, 18.673], [7.324, 7.515, 19.27], [6.284, 0.604, 20.959], [2.563, 0.6, 24.505], [3.127, 9.527, 15.276], [1.313, 2.19, 18.711], [1.082, 0.589, 20.915], [7.485, 2.352, 22.692], [3.707, 5.85, 24.08], [3.708, 9.349, 24.079], [6.372, 4.102, 22.98], [4.726, 5.053, 16.184], [10.378, 5.95, 20.258], [10.312, 9.571, 20.338], [2.235, 9.351, 22.69], [3.645, 4.245, 20.852], [6.074, 7.592, 20.864], [6.418, 9.393, 18.863], [9.062, 8.627, 19.123], [7.778, 7.056, 17.278], [5.849, 6.061, 18.701], [6.952, 5.791, 14.693], [4.276, 3.319, 18.419], [9.689, 7.712, 16.959], [1.121, 0.601, 22.98], [8.959, 2.351, 24.081], [10.254, 4.106, 24.449], [10.208, 2.358, 22.495], [0.806, 7.714, 20.77], [7.813, 7.6, 24.504], [1.122, 7.601, 22.977], [8.958, 9.35, 24.079], [2.562, 7.599, 24.503], [10.206, 9.36, 22.493], [10.206, 5.86, 22.494], [4.842, 9.542, 20.231], [5.62, 10.305, 16.299], [2.991, 5.866, 18.835], [6.519, 5.526, 16.761], [2.235, 5.849, 22.69], [0.18, 2.3, 20.323], [6.372, 7.601, 22.979], [3.817, 0.696, 20.143], [6.372, 0.6, 22.978], [8.507, 6.119, 20.098], [7.485, 5.85, 22.693], [10.254, 7.606, 24.45], [3.239, 0.983, 17.265], [3.708, 2.35, 24.081], [4.957, 2.356, 22.496], [5.003, 4.105, 24.452], [5.003, 0.602, 24.451], [4.956, 5.859, 22.495], [1.104, 10.025, 12.152], [3.04, 4.292, 17.156], [8.591, 9.528, 16.609], [10.494, 4.587, 15.642], [7.459, 3.066, 14.378], [9.561, 3.443, 14.67], [7.518, 1.304, 15.503], [1.585, 0.754, 17.773], [3.673, 9.418, 12.353], [0.344, 6.777, 18.4], [0.018, 1.313, 11.479], [4.004, 10.001, 16.703], [9.867, 6.209, 15.672], [1.929, 8.252, 15.13], [1.37, 2.722, 12.291], [9.147, 0.816, 20.331], [9.586, 0.377, 15.285], [0.274, 8.806, 15.511], [0.726, 4.177, 20.812], [8.988, 3.278, 19.389], [6.168, 4.999, 12.371], [0.799, 0.948, 16.221], [10.237, 4.004, 17.312], [1.701, 4.424, 15.468]]}, "structure_after_r2SCAN": {"cell_angstrom": [10.5, 10.5, 30.0], "elements": "O Si O Si O O O Si Si Si Si O O O O O O O Si O O O O O O O O Si Si O O O Si Si Si Si O O O O O Si O Si Si O O Si O O O Si Si Si O O Si O O O O O O O O O O Si Si O O Si O O O Hf Hf O O O O Hf Hf O O Hf O O O Hf Hf O Hf O O O O O O Hf Hf Hf O Hf Hf O O O O O O O O O Hf Hf Hf O O O O Hf Hf O O O Hf O O Hf O Hf Hf O Hf O O O O Hf O O O O O Ce O Ge Ce O O Ge O O Ce Ge O Ge O O Ce O O O O O O O", "tags": "000111001000100001110011001000101100001100001110000111111100111110111110122111221122221221111121112222111211111111122221222222111121212122122222111111111111111111111111", "positions_angstrom": [[5.39, 8.342, 6.126], [2.246, 3.444, 6.21], [2.34, 6.485, 8.194], [2.211, 8.878, 12.029], [9.11, 5.08, 10.962], [6.184, 10.126, 12.801], [1.194, 2.421, 5.492], [0.856, 8.887, 6.709], [8.933, 3.96, 9.767], [4.861, 2.137, 6.825], [2.404, 6.354, 6.565], [0.125, 1.775, 7.818], [9.514, 8.825, 10.625], [1.341, 10.381, 6.271], [5.27, 7.155, 8.442], [6.27, 3.005, 6.837], [5.158, 4.375, 8.685], [2.923, 3.635, 10.155], [2.282, 3.885, 11.672], [5.357, 7.62, 13.219], [3.773, 2.955, 5.918], [7.704, 4.504, 8.72], [2.458, 7.436, 16.376], [5.256, 2.959, 10.841], [3.962, 6.274, 6.196], [1.108, 8.76, 8.306], [2.251, 8.069, 10.583], [6.443, 4.4, 7.689], [5.823, 9.786, 6.74], [7.312, 9.922, 6.151], [7.684, 10.471, 10.74], [1.628, 7.661, 5.97], [6.516, 6.479, 13.038], [9.101, 3.41, 17.362], [0.986, 2.712, 8.798], [5.941, 8.342, 9.297], [6.418, 5.698, 6.697], [5.719, 9.681, 8.368], [5.743, 2.879, 13.407], [3.593, 4.164, 12.576], [4.353, 1.982, 8.376], [0.433, 1.247, 6.314], [5.031, 0.62, 6.266], [8.786, 10.09, 6.704], [9.04, 8.08, 12.042], [5.422, 8.483, 10.777], [2.092, 7.854, 13.321], [1.553, 7.498, 9.208], [9.752, 8.802, 6.441], [9.444, 0.815, 5.852], [1.853, 4.984, 5.875], [5.123, 3.795, 12.235], [0.014, 5.911, 11.126], [5.149, 8.962, 12.3], [8.75, 9.384, 13.003], [1.352, 5.199, 11.642], [7.68, 10.525, 12.376], [8.781, 2.486, 10.367], [0.121, 3.906, 9.445], [8.699, 10.322, 8.319], [7.54, 8.152, 9.268], [7.656, 7.244, 12.146], [9.197, 1.807, 17.159], [0.279, 6.636, 9.706], [1.401, 1.556, 9.85], [2.088, 3.343, 7.809], [10.213, 7.027, 12.291], [8.385, 9.473, 9.652], [4.369, 3.204, 9.488], [8.496, 1.341, 12.862], [7.799, 4.114, 16.605], [5.295, 6.881, 6.84], [3.959, 9.298, 17.868], [7.933, 0.972, 24.148], [7.605, 9.722, 22.335], [7.278, 0.576, 17.106], [4.592, 6.29, 20.02], [3.691, 8.178, 20.059], [10.374, 0.977, 24.097], [5.076, 9.728, 22.138], [1.218, 10.057, 18.247], [2.39, 8.056, 18.407], [1.242, 4.472, 22.623], [2.682, 4.47, 24.15], [5.123, 7.976, 24.097], [9.078, 6.222, 23.723], [6.418, 4.04, 20.422], [7.933, 4.472, 24.152], [2.355, 2.722, 22.336], [7.608, 2.452, 19.957], [4.614, 2.935, 19.936], [6.706, 2.1, 18.295], [7.416, 7.831, 18.932], [6.384, 0.995, 20.595], [2.683, 0.971, 24.15], [3.268, 9.708, 15.022], [1.471, 2.552, 18.378], [1.187, 0.947, 20.562], [7.605, 2.723, 22.336], [3.827, 6.221, 23.724], [3.828, 9.72, 23.723], [6.492, 4.473, 22.625], [4.802, 5.426, 15.915], [10.482, 6.303, 19.931], [10.407, 9.944, 19.982], [2.355, 9.722, 22.335], [3.746, 4.546, 20.572], [6.209, 7.957, 20.53], [6.542, 9.719, 18.532], [9.167, 8.944, 18.784], [7.839, 7.304, 16.942], [5.939, 6.357, 18.423], [7.057, 5.854, 14.445], [4.379, 3.696, 18.099], [9.761, 7.962, 16.662], [1.242, 0.972, 22.624], [9.079, 2.722, 23.725], [10.374, 4.477, 24.094], [10.328, 2.729, 22.139], [0.947, 8.084, 20.396], [7.933, 7.972, 24.149], [1.243, 7.972, 22.622], [9.078, 9.722, 23.724], [2.682, 7.97, 24.148], [10.327, 9.731, 22.138], [10.326, 6.231, 22.138], [4.962, 9.885, 19.904], [5.765, 10.577, 15.972], [3.026, 6.194, 18.657], [6.6, 5.735, 16.544], [2.355, 6.22, 22.335], [0.306, 2.656, 19.976], [6.492, 7.972, 22.624], [3.915, 1.025, 19.817], [6.492, 0.971, 22.623], [8.615, 6.446, 19.753], [7.605, 6.221, 22.337], [10.374, 7.977, 24.094], [3.42, 1.277, 16.943], [3.828, 2.721, 23.725], [5.077, 2.728, 22.141], [5.123, 4.476, 24.096], [5.124, 0.973, 24.096], [5.076, 6.23, 22.14], [1.071, 10.025, 12.127], [3.09, 4.731, 16.875], [8.711, 9.785, 16.282], [10.643, 4.899, 15.252], [7.644, 3.336, 14.096], [9.722, 3.753, 14.262], [7.725, 1.596, 15.25], [1.767, 1.104, 17.466], [3.674, 9.566, 12.24], [0.447, 7.085, 18.072], [0.013, 1.299, 11.347], [4.153, 10.276, 16.406], [9.985, 6.503, 15.333], [2.098, 8.402, 14.978], [1.34, 2.698, 12.228], [9.252, 1.178, 19.999], [9.796, 0.599, 15.037], [0.48, 9.066, 15.359], [0.835, 4.535, 20.457], [9.13, 3.615, 19.008], [6.033, 5.165, 12.182], [1.001, 1.293, 15.893], [10.395, 4.265, 16.901], [1.846, 4.76, 15.082]]}, "run_times": ["melt and quench of 2 cells with the learned potential PET-MAD, 64 runs (168 atoms): 2,917 to 5,629 s each on 4 vCPUs (AMD EPYC, Intel Xeon).", "r²SCAN relaxation, 128 runs (168 atoms): 474 to 12,619 s each on 16 vCPUs (AMD EPYC, Intel Xeon).", "HSE06 single point, 4 runs (168 atoms): 518 to 1,249 s each on 16 vCPUs (AMD EPYC, Intel Xeon)."]}